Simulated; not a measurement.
{"material": "amorphous SiO₂/largely crystalline HfO₂ with an oxide layer of 75% Sn and 25% Mo", "family": "dipole layers between amorphous silica and largely crystalline hafnia", "design": {"dopant": "Sn", "codopant": "Mo", "share": 25}, "added_cations_1e14_per_cm2": {"Mo": 1.81, "Sn": 5.44}, "method": "Learned potentials made this structure. NEP89 quenched the two films, and PET-MAD relaxed them, and then, with every mass set to 25 u, melted the middle of the stack at 5000 K, held it at 3200 K for 4.5 ps, cooled it to 1400 K in 9 ps and then to 100 K, and relaxed it. r²SCAN at 500 eV (PAW, Γ point, dipole correction) then relaxed it for up to 12 steps, towards 0.12 eV/Å. Atoms tagged 0 stayed where the potentials put them, and those tagged 2 moved as one body. The undoped stacks' and crystalline oxides' values were calculated beforehand in the DFT code, with the same PAW files. A threshold shift is the vacuum step of a blank, which is the same stack with a layer of HfO₂, less this stack's.", "check_against_measurements": "This method missed its check: for six elements, differences between mean shifts were 0.32 V off, where 0.25 was allowed and predicting no change gives 0.44. That supports a large change's direction, and not its size. The other quantities are unchecked. No measured shift was compared for Mo. No measured shift was compared for Sn.", "limits": "There is no silicon channel, gate metal or fixed charge, and the layer was put at the interface by hand. The potentials have no explicit long-range electrostatics. PET-MAD's energies favour large dipoles more than r²SCAN's do, so it probably exaggerates differences between layers. The slab's free faces can set its gap. The melt's height is fixed by an assumed volume for each oxide, which the added thickness mostly repeats.", "note": "This is one small glass. Its step scatters from glass to glass by 0.6 to 1.2 V, depending on the layer, so only the mean of many is a prediction. A state's shares are as the DFT code divides it among the atoms, and another division would give other shares.", "zero_of_the_shifts": "The blank only adds HfO₂ to HfO₂, which should shift nothing, yet its vacuum step lies 0.26 ± 0.05 V from that of the stack with no layer, for an unknown cause. So the zero of these shifts is unsure by about that much, and those from the blank were mostly more negative than the measured ones. This layer's mean shift is negative from the blank and positive from the stack with no layer, so the calculation doesn't show which way it moves a threshold.", "threshold_shift_of_all_cells_V": {"mean": -0.128, "standard_error": 0.074, "cells": 120, "mean_from_the_stack_with_no_layer": 0.146}, "r2SCAN": {"vacuum_step_hafnia_less_silica_eV": -0.727, "slab_gap_eV": 2.46, "highest_filled_state_shares": {"O": 0.95, "Si": 0.0, "Hf": 0.04, "Sn": 0.0, "Mo": 0.0}, "lowest_empty_state_shares": {"O": 0.37, "Si": 0.0, "Hf": 0.05, "Sn": 0.01, "Mo": 0.58}, "threshold_shift_V": -0.881, "largest_force_left_eV_per_angstrom": 0.566, "dopants": {"Mo": {"effective_coordination_number": 4.49, "oxygen_bond_angstrom": 1.831, "share_of_its_oxygens_on_Si": 0.18, "share_of_its_oxygens_on_Hf": 0.64}, "Sn": {"effective_coordination_number": 5.09, "oxygen_bond_angstrom": 2.06, "share_of_its_oxygens_on_Si": 0.39, "share_of_its_oxygens_on_Hf": 0.61}}, "Si_O_Si_bridges": 44, "oxygens_on_one_Si": 9, "O_O_bonds": 0}, "structure_from_the_learned_potentials": {"cell_angstrom": [10.5, 10.5, 29.0], "elements": "O O O Si O Si O Si O O O Si Si O Si O Si O O Si O O O Si Si O O O Si Si O Si O Si O Si O Si O Si O O Si O Si O O O O Si O O O O O O O O O O Si O Si O Si O O O O O Si O Hf Hf O Hf O O O O O O Hf O Hf Hf O Hf O Hf O O O O O Hf Hf Hf O O Hf O Hf O O O O Hf Hf O O O Hf O O O Hf O O Hf O O O Hf O O O O O O Hf O Hf O O O Hf O O Hf O O Hf O O O O O Sn O Sn O O Sn O O Sn O Mo Sn O O O O O O Mo O O Sn", "tags": "11101001101000111110100100000011100101010110010010110101001111001000111022211212212212111122111211121212112121212212112221222121211121221212122111111111111111111111111111", "positions_angstrom": [[4.008, 4.683, 11.596], [4.954, 2.462, 16.53], [4.404, 0.736, 9.727], [3.048, 6.274, 8.309], [5.581, 5.484, 9.69], [3.704, 4.766, 5.844], [3.866, 1.414, 7.354], [3.234, 0.118, 10.783], [2.458, 9.721, 9.674], [5.513, 8.206, 5.229], [6.385, 4.753, 12.351], [8.765, 9.824, 6.162], [5.03, 0.634, 8.171], [2.208, 0.648, 5.405], [4.729, 8.851, 12.83], [6.776, 10.16, 10.361], [5.648, 6.947, 8.893], [8.661, 8.514, 11.494], [8.408, 1.696, 9.744], [8.962, 6.721, 6.353], [4.984, 9.54, 14.263], [8.94, 5.704, 7.633], [10.147, 10.12, 5.317], [1.945, 7.231, 12.747], [7.987, 1.631, 8.148], [7.657, 6.452, 5.382], [0.04, 3.918, 8.79], [5.44, 9.821, 7.279], [5.764, 9.775, 5.672], [8.961, 4.293, 8.429], [3.449, 7.873, 12.582], [7.103, 8.714, 11.028], [0.991, 1.409, 9.072], [3.611, 1.467, 5.754], [2.461, 5.691, 5.241], [6.823, 3.473, 13.252], [8.666, 0.412, 7.351], [8.687, 2.925, 10.789], [1.766, 6.825, 7.488], [1.067, 10.269, 9.007], [6.324, 6.992, 7.426], [8.285, 4.276, 9.931], [2.548, 4.88, 10.977], [6.371, 1.542, 8.221], [6.106, 6.777, 5.821], [3.693, 0.409, 19.42], [8.414, 3.063, 7.499], [5.112, 5.533, 5.418], [0.803, 8.21, 12.154], [1.471, 6.856, 5.879], [6.69, 7.761, 9.789], [10.436, 9.694, 10.044], [4.819, 0.511, 5.077], [1.682, 5.847, 11.932], [8.879, 8.308, 6.758], [5.773, 2.901, 10.604], [3.632, 4.993, 7.464], [3.628, 3.132, 5.431], [7.418, 3.748, 14.687], [10.257, 2.796, 11.103], [10.137, 9.206, 11.583], [6.092, 8.22, 12.237], [1.202, 9.896, 5.824], [1.726, 8.403, 5.344], [5.486, 4.466, 10.984], [1.096, 9.805, 7.428], [4.09, 7.516, 8.507], [7.354, 10.024, 5.345], [7.935, 2.74, 12.218], [2.106, 3.43, 10.411], [0.748, 2.844, 9.801], [10.402, 6.494, 5.611], [3.912, 9.458, 23.489], [9.168, 9.454, 23.501], [5.058, 0.706, 23.923], [5.192, 1.087, 18.226], [2.263, 4.884, 17.716], [0.132, 2.454, 22.104], [4.398, 10.491, 16.675], [5.384, 5.957, 22.104], [5.054, 4.208, 23.918], [4.088, 2.851, 18.866], [3.908, 5.955, 23.488], [7.914, 2.454, 21.918], [2.239, 9.497, 19.627], [1.25, 0.706, 22.386], [7.048, 7.573, 17.205], [4.211, 4.228, 17.378], [4.454, 10.181, 11.857], [7.874, 9.645, 19.482], [0.135, 9.455, 22.106], [7.91, 5.957, 21.917], [10.252, 0.602, 15.332], [7.823, 5.686, 19.078], [1.73, 4.158, 20.288], [1.244, 7.704, 22.382], [9.265, 6.293, 20.184], [6.156, 6.589, 18.736], [9.185, 8.139, 19.819], [2.618, 0.71, 23.862], [0.246, 4.23, 17.653], [10.312, 7.7, 23.916], [2.337, 6.06, 19.487], [5.054, 7.706, 23.919], [6.656, 3.827, 20.318], [9.26, 3.547, 19.577], [7.872, 0.706, 23.88], [5.859, 9.026, 16.243], [3.909, 2.455, 23.491], [6.987, 2.476, 18.149], [2.657, 5.952, 21.899], [1.993, 9.158, 14.642], [1.246, 4.204, 22.384], [2.663, 9.466, 21.901], [2.807, 7.917, 18.421], [5.39, 9.458, 22.109], [2.364, 2.301, 19.748], [3.654, 4.486, 15.352], [2.615, 4.207, 23.857], [9.166, 2.451, 23.501], [0.129, 5.952, 22.101], [9.101, 5.496, 16.717], [7.869, 7.706, 23.874], [6.5, 4.206, 22.4], [10.311, 4.202, 23.918], [7.331, 0.203, 12.849], [2.662, 2.453, 21.9], [9.32, 2.799, 16.952], [2.615, 7.708, 23.852], [1.375, 10.048, 17.763], [8.404, 10.42, 14.433], [1.256, 0.671, 20.302], [9.164, 5.952, 23.5], [10.112, 10.332, 12.82], [7.868, 4.205, 23.874], [7.918, 9.463, 21.918], [10.229, 0.782, 17.482], [10.316, 0.703, 23.921], [1.424, 7.708, 20.378], [6.504, 0.707, 22.403], [4.267, 7.853, 16.274], [5.388, 2.456, 22.11], [6.499, 7.707, 22.401], [0.252, 5.798, 18.973], [5.633, 2.276, 13.318], [9.016, 0.91, 19.235], [4.341, 5.678, 19.012], [2.851, 1.474, 14.586], [4.781, 1.158, 14.984], [6.506, 7.907, 20.186], [2.292, 8.491, 16.509], [1.05, 2.361, 18.16], [6.075, 4.973, 17.162], [9.091, 7.652, 16.673], [2.542, 5.832, 9.707], [6.77, 0.472, 15.51], [7.72, 3.985, 16.635], [6.678, 0.869, 20.226], [2.064, 4.692, 14.589], [6.171, 1.137, 11.518], [2.129, 0.64, 11.836], [1.863, 6.534, 14.253], [1.942, 3.672, 13.258], [8.157, 8.577, 15.068], [6.338, 9.876, 18.132], [0.766, 4.156, 15.643], [7.814, 2.564, 19.804], [9.034, 9.551, 17.566], [0.544, 7.47, 16.549], [1.387, 0.353, 13.852]]}, "structure_after_r2SCAN": {"cell_angstrom": [10.5, 10.5, 29.0], "elements": "O O O Si O Si O Si O O O Si Si O Si O Si O O Si O O O Si Si O O O Si Si O Si O Si O Si O Si O Si O O Si O Si O O O O Si O O O O O O O O O O Si O Si O Si O O O O O Si O Hf Hf O Hf O O O O O O Hf O Hf Hf O Hf O Hf O O O O O Hf Hf Hf O O Hf O Hf O O O O Hf Hf O O O Hf O O O Hf O O Hf O O O Hf O O O O O O Hf O Hf O O O Hf O O Hf O O Hf O O O O O Sn O Sn O O Sn O O Sn O Mo Sn O O O O O O Mo O O Sn", "tags": "11101001101000111110100100000011100101010110010010110101001111001000111022211212212212111122111211121212112121212212112221222121211121221212122111111111111111111111111111", "positions_angstrom": [[4.061, 4.675, 11.517], [4.878, 2.487, 16.194], [4.389, 0.851, 9.691], [3.048, 6.274, 8.309], [5.562, 5.445, 9.57], [3.704, 4.766, 5.844], [3.866, 1.414, 7.354], [3.233, 0.164, 10.69], [2.501, 9.735, 9.594], [5.513, 8.206, 5.229], [6.427, 4.76, 12.218], [8.765, 9.824, 6.162], [5.03, 0.634, 8.171], [2.208, 0.648, 5.405], [4.748, 8.873, 12.643], [6.682, 10.089, 10.137], [5.638, 6.928, 8.868], [8.66, 8.486, 11.341], [8.391, 1.677, 9.751], [8.962, 6.721, 6.353], [4.953, 9.599, 14.049], [8.94, 5.704, 7.633], [10.147, 10.12, 5.317], [1.982, 7.578, 12.919], [7.987, 1.631, 8.148], [7.657, 6.452, 5.382], [0.04, 3.918, 8.79], [5.44, 9.821, 7.279], [5.764, 9.775, 5.672], [8.961, 4.293, 8.429], [3.491, 7.905, 12.384], [7.113, 8.713, 10.899], [1.029, 1.423, 9.016], [3.611, 1.467, 5.754], [2.461, 5.691, 5.241], [6.796, 3.455, 13.108], [8.666, 0.412, 7.351], [8.74, 2.916, 10.776], [1.766, 6.825, 7.488], [1.094, 10.289, 8.968], [6.324, 6.992, 7.426], [8.318, 4.268, 9.934], [2.566, 4.896, 11.002], [6.371, 1.542, 8.221], [6.106, 6.777, 5.821], [3.592, 0.406, 19.056], [8.414, 3.063, 7.499], [5.112, 5.533, 5.418], [0.775, 8.094, 11.941], [1.471, 6.856, 5.879], [6.742, 7.659, 9.744], [10.443, 9.678, 9.925], [4.819, 0.511, 5.077], [1.862, 5.838, 12.21], [8.879, 8.308, 6.758], [5.85, 2.931, 10.459], [3.632, 4.993, 7.464], [3.628, 3.132, 5.431], [7.308, 3.685, 14.564], [10.315, 2.756, 11.059], [10.136, 9.139, 11.43], [6.111, 8.235, 12.11], [1.202, 9.896, 5.824], [1.726, 8.403, 5.344], [5.518, 4.464, 10.875], [1.096, 9.805, 7.428], [4.09, 7.516, 8.507], [7.354, 10.024, 5.345], [7.997, 2.749, 12.193], [2.16, 3.508, 10.245], [0.798, 2.853, 9.753], [10.402, 6.494, 5.611], [3.75, 9.403, 23.019], [9.006, 9.398, 23.031], [4.896, 0.65, 23.453], [5.129, 1.118, 17.93], [2.192, 4.95, 17.214], [-0.03, 2.398, 21.634], [4.408, 10.51, 16.38], [5.222, 5.902, 21.634], [4.892, 4.153, 23.448], [3.974, 2.862, 18.468], [3.746, 5.9, 23.018], [7.752, 2.398, 21.448], [2.156, 9.462, 19.158], [1.087, 0.65, 21.916], [7.01, 7.588, 16.846], [4.092, 4.229, 16.953], [4.447, 10.212, 11.716], [7.806, 9.612, 19.094], [-0.027, 9.4, 21.636], [7.747, 5.902, 21.447], [10.254, 0.673, 15.043], [7.615, 5.531, 18.507], [1.621, 4.12, 19.836], [1.082, 7.649, 21.912], [9.062, 6.08, 19.674], [5.962, 6.578, 18.27], [8.97, 7.936, 19.205], [2.456, 0.655, 23.392], [0.234, 4.328, 17.005], [10.149, 7.645, 23.446], [2.193, 6.013, 19.085], [4.892, 7.651, 23.45], [6.461, 3.752, 19.872], [9.111, 3.652, 19.487], [7.71, 0.651, 23.41], [5.897, 9.077, 15.917], [3.747, 2.4, 23.021], [6.932, 2.514, 17.74], [2.495, 5.897, 21.43], [1.922, 9.035, 14.092], [1.083, 4.148, 21.914], [2.501, 9.411, 21.431], [2.725, 7.855, 18.0], [5.227, 9.403, 21.639], [2.262, 2.274, 19.305], [3.568, 4.437, 14.893], [2.452, 4.152, 23.387], [9.004, 2.396, 23.031], [-0.033, 5.897, 21.631], [9.048, 5.576, 16.261], [7.707, 7.651, 23.404], [6.338, 4.151, 21.93], [10.149, 4.147, 23.449], [7.359, 0.189, 12.536], [2.5, 2.398, 21.43], [9.267, 2.911, 16.662], [2.453, 7.652, 23.382], [1.348, 10.019, 17.294], [8.386, 10.49, 14.173], [1.096, 0.622, 19.783], [9.001, 5.896, 23.03], [10.11, 10.308, 12.609], [7.706, 4.15, 23.404], [7.756, 9.408, 21.448], [10.251, 0.814, 17.183], [10.153, 0.647, 23.451], [1.279, 7.684, 19.904], [6.342, 0.652, 21.934], [4.329, 7.834, 15.971], [5.226, 2.4, 21.64], [6.337, 7.651, 21.931], [0.125, 5.711, 18.503], [5.597, 2.255, 13.073], [8.905, 0.95, 18.914], [4.196, 5.651, 18.623], [2.788, 1.376, 14.421], [4.75, 1.178, 14.71], [6.357, 7.822, 19.754], [2.303, 8.242, 16.061], [1.026, 2.432, 17.67], [5.888, 5.063, 16.68], [9.018, 7.701, 16.39], [2.513, 5.934, 9.772], [6.762, 0.531, 15.204], [7.629, 4.11, 16.456], [6.52, 0.86, 19.791], [2.082, 4.731, 13.994], [6.176, 1.14, 11.268], [2.109, 0.733, 11.671], [2.055, 6.693, 14.324], [2.05, 3.503, 12.792], [8.094, 8.66, 14.776], [6.303, 9.876, 17.792], [0.701, 4.292, 14.992], [7.737, 2.557, 19.421], [8.99, 9.625, 17.215], [0.435, 7.525, 16.128], [1.328, 0.409, 13.592]]}, "run_times": ["melt and quench of 2 cells with the learned potential PET-MAD, 64 runs (170 atoms): 3,435 to 5,877 s each on 4 vCPUs (AMD EPYC, Intel Xeon).", "r²SCAN relaxation, 128 runs (170 atoms): 149 to 1,060 s each on 16 vCPUs (AMD EPYC, Intel Xeon).", "HSE06 single point, 3 runs (170 atoms): 478 to 799 s each on 16 vCPUs (AMD EPYC, Intel Xeon)."]}